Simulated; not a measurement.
{"formula": "La2O2S", "space_group": "P-3m1", "property": "the gap in a hybrid whose exact exchange follows the crystal's screening at every distance", "method": {"name": "a range-separated dielectric-dependent hybrid, starting from the crystal as relaxed in r²SCAN", "program": "dft", "run_in": "DD-RSH-CAM with spin–orbit coupling", "in_general": "DD-RSH-CAM (Chen et al., 2018, Phys. Rev. Materials 2, 073803) has full exact exchange at short range, and at long range a share 1/ε∞, by r²SCAN. Elements beyond Ni bring spin–orbit coupling, except beside some lanthanides. Zero-point motion is omitted. On 37 semiconductors without O or Cu, at measured cells, its mean error was 0.16 eV, and plain HSE06's 0.22. Many oxides' gaps are 0.5 to 1 eV too wide. The DFT code gives the permittivity, the screening and the levels. Our own scripts fit the range, and find the band edges, taking levels between the k-mesh's points from a like hybrid of shorter range."}, "notes": ["The DFT code calculated the crystal as relaxed in r²SCAN, with no atom moved, and made its orbitals self-consistent in the dielectric-dependent hybrid DD-RSH-CAM. Here its share of exact exchange falls from 100% at short range to 20.5% at long range, and the rest is PBE's. The share is half way down when two electrons are 0.35 Å apart."], "values": {"band_gap_by_DD-RSH-CAM_in_eV": 4.71, "excess_of_the_least_direct_gap_over_the_band_gap_by_DD-RSH-CAM_in_eV": 0.42, "electronic_permittivity_by_r²SCAN": 4.87, "inverse_range_of_the_screening_in_Å⁻¹": 1.36}, "structure": {"cell": {"a": 4.059, "c": 6.963}, "sites": [["La", "2d", "1/3", "2/3", 0.2807], ["O", "2d", "1/3", "2/3", 0.6277], ["S", "1a", 0, 0, 0]], "relaxed_in": "r²SCAN", "starting_structure": "a measured one from the Crystallography Open Database"}, "notes_on_the_results": {"notes": ["The share at long range is the inverse of the electronic permittivity, which by perturbation theory in r²SCAN is 4.87, the mean of the principal values 4.84, 4.84 and 4.91.", "The inverse range, μ = 1.36 Å⁻¹, is fitted to the screening, as calculated at 402 wavevectors in the random-phase approximation on r²SCAN's bands.", "Band gap in DD-RSH-CAM, with spin–orbit coupling: 4.71 eV, indirect, from A to K. The least direct gap is 5.13 eV, at Γ. Without the coupling the band gap is 4.76 eV."]}, "run_times": {"this_calculation": ["r²SCAN DFPT permittivity and Born charges with their ground state (5 atoms, 144 k-points, 144-point k-mesh for the density and further k-points of its own for the field's response): 10 s on 4 vCPUs (AMD EPYC).", "RPA@r²SCAN dielectric matrix at one q-point with its ground state (5 atoms, 9 k-points, 892 empty bands, 150 eV screening cutoff): 13 s on 4 vCPUs (Intel Xeon).", "DD-RSH-CAM single point (5 atoms, 75 k-points): 7 s on 16 vCPUs (AMD EPYC).", "DD-RSH-CAM's screened stand-in single point with band energies (5 atoms, 75 k-points, bands at 5 k-points): 32 s on 16 vCPUs (AMD EPYC).", "r²SCAN+SOC single point with band energies (5 atoms, 75 k-points, with a search for the band edges over many further k-points): 7 s on 16 vCPUs (Intel Xeon).", "DD-RSH-CAM+SOC single point (5 atoms, 75 k-points): 49 s on 16 vCPUs (Intel Xeon).", "DD-RSH-CAM's screened stand-in+SOC single point with band energies (5 atoms, 75 k-points, bands at 2 k-points): 49 s on 16 vCPUs (AMD EPYC).", "Together these used 40 vCPU-minutes."]}}